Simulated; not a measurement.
{"formula": "NbRu6Al5", "space_group": "Immm", "property": "electric field gradients and quadrupole couplings", "method": {"name": "r²SCAN", "program": "dft", "known_error": "In our tests on 74 crystals, 83 quadrupole couplings of various elements lay typically 10% from the measured ones, and within 25% four times in five, though small ones can be far off."}, "notes": ["The gradients are for atoms at rest. Vzz is the tensor's principal value of largest size. A coupling is the size of eQVzz/h, for the isotope's tabulated quadrupole moment Q (Stone, IAEA, INDC(NDS)-0833, 2021). A site's number counts its element's sites in the structure's order."], "caution": "Some of these results are doubtful; see the notes after them.", "structure": {"cell": {"a": 4.27, "b": 6.033, "c": 12.765}, "sites": [["Nb", "2a", 0, 0, 0], ["Ru", "4h", 0, 0.2425, 0.5], ["Ru", "8l", 0, 0.2537, 0.1686], ["Al", "2d", 0.5, 0, 0.5], ["Al", "4i", 0, 0, 0.3318], ["Al", "4j", 0.5, 0, 0.1648]], "relaxed_in": "r²SCAN", "starting_structure": "a calculated one from the Alexandria database"}, "values": {"sites": {"Nb": {"Vzz_1e21_V_per_m2": -0.6, "asymmetry": 0.01, "isotope": "93Nb", "quadrupole_coupling_size_MHz": 4.63, "highest_NQR_line_MHz": 0.771}, "Ru1": {"Vzz_1e21_V_per_m2": 2.31, "asymmetry": 0.41, "isotope": "101Ru", "quadrupole_coupling_size_MHz": 25.7, "highest_NQR_line_MHz": 7.48}, "Ru2": {"Vzz_1e21_V_per_m2": 1.49, "asymmetry": 0.19, "isotope": "101Ru", "quadrupole_coupling_size_MHz": 16.6, "highest_NQR_line_MHz": 4.94}, "Al1": {"Vzz_1e21_V_per_m2": -0.62, "asymmetry": 0.06, "Vzz_axis": "along b", "isotope": "27Al", "quadrupole_coupling_size_MHz": 2.22, "highest_NQR_line_MHz": 0.664}, "Al2": {"Vzz_1e21_V_per_m2": -0.13, "asymmetry": 0.11, "Vzz_axis": "along c", "isotope": "27Al", "quadrupole_coupling_size_MHz": 0.448, "highest_NQR_line_MHz": 0.134}, "Al3": {"Vzz_1e21_V_per_m2": 0.36, "asymmetry": 0.3, "Vzz_axis": "along b", "isotope": "27Al", "quadrupole_coupling_size_MHz": 1.27, "highest_NQR_line_MHz": 0.374}}}, "ground_state": {"method": "r²SCAN", "program": "dft", "energy_above_hull_meV_per_atom": 0, "magnetic_order": "none"}, "notes_on_the_results": {"notes": ["By Löwdin's projections, Al1's p orbital along the axis of Vzz holds 0.77 electrons, and the two across it 0.71 each on average; Al2's p orbital along the axis of Vzz holds 0.73 electrons, and the two across it 0.72 each on average; Al3's p orbital along the axis of Vzz holds 0.71 electrons, and the two across it 0.74 each on average. These counts move charge from anions to cations, so they compare only between sites with like neighbours, and to about 0.03 electron. In our tests an imbalance of under 0.2 electron followed the gradient poorly.", "At Nb, Ru1 and Ru2, a coarser mesh of k-points may change the gradient by up to a quarter, or by 0.04 × 10²¹ V/m² where it is small."]}, "run_times": {"this_property": ["r²SCAN single point with electric field gradients (12 atoms, 1,125 k-points): 11 s on 16 vCPUs (AMD EPYC).", "r²SCAN single point with electric field gradients (12 atoms, 540 k-points): 22 s on 4 vCPUs (AMD EPYC).", "r²SCAN single point (12 atoms, 540 k-points): 31 s on 4 vCPUs (AMD EPYC).", "Together these used 6.5 vCPU-minutes."]}}